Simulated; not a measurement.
{"series": "Ions by the loss of X from Mg(iPr)X, in the gas", "what_changes": "the ligand X", "about": "These values are gathered from the members' own records, and the series may have further members that aren't given here. A pair of members is compared in the methods that have both. The methods disagree on it if two put it in opposite orders, each by more than any stated margin, and it's otherwise too close to tell if one is within that margin. Signs are counted likewise. A percentage is null where the mean size is within the margin. Agreement between methods doesn't show that they're right.", "quantities": [{"quantity": "the threshold at 0 K of dissociative attachment, with the electron on what is lost, in eV", "methods_and_checks": ["A threshold is the least energy that an electron has to bring for the parts at rest, with no barrier or resonance calculated, and a negative one means that the step gives out energy. Single points in PySCF, in a triple-zeta basis with diffuse functions (quadruple zeta for CCSD(T)), on ωB97X-D3(BJ) structures, with a shared spin–orbit shift and, unless the value is vertical, zero-point energy. A member may never have been made. Each ion has the lowest form that any start reached. Other isomers weren't searched for, and may lie lower. Thresholds of attachment aren't checked against measurements."], "members": [{"member": "e⁻ + MgCp(iPr) → Mg(iPr) + Cp⁻ (X = Cp)", "ωB97M-V": 1.81, "PBE0-D3(BJ)": 1.68, "r²SCAN-D4": 1.72, "B2GP-PLYP-D3(BJ)": 1.74, "CCSD(T)": 1.87}, {"member": "e⁻ + MgH(iPr) → Mg(iPr) + H⁻ (X = H)", "ωB97M-V": 2.19, "PBE0-D3(BJ)": 2.09, "r²SCAN-D4": 2.06, "B2GP-PLYP-D3(BJ)": 2.26, "CCSD(T)": 2.19}, {"member": "e⁻ + Mg(iPr)2 → Mg(iPr) + iPr⁻ (X = iPr, isopropyl)", "ωB97M-V": 2.39, "PBE0-D3(BJ)": 2.25, "r²SCAN-D4": 2.14, "B2GP-PLYP-D3(BJ)": 2.34, "CCSD(T)": 2.38}, {"member": "e⁻ + Mg(iPr)Cl → Mg(iPr) + Cl⁻ (X = Cl)", "ωB97M-V": 1.3, "PBE0-D3(BJ)": 1.16, "r²SCAN-D4": 1.19, "B2GP-PLYP-D3(BJ)": 1.26, "CCSD(T)": 1.33}], "agreement": {"margin": 0.05, "all methods": {"on_each_member's_sign": {"agree": 4, "disagree": 0}, "on_each_pair's_order": {"agree": 6, "disagree": 0}}, "PBE0-D3(BJ) against ωB97M-V": {"on_each_member's_sign": {"agree": 4, "disagree": 0}, "on_each_pair's_order": {"agree": 6, "disagree": 0}, "mean_difference": -0.128, "mean_absolute_difference_as_percent_of_the_mean_size": 6.6, "mean_absolute_difference_in_changes_between_members_as_percent_of_their_mean_size": 3.6}, "r²SCAN-D4 against ωB97M-V": {"on_each_member's_sign": {"agree": 4, "disagree": 0}, "on_each_pair's_order": {"agree": 6, "disagree": 0}, "mean_difference": -0.145, "mean_absolute_difference_as_percent_of_the_mean_size": 7.5, "mean_absolute_difference_in_changes_between_members_as_percent_of_their_mean_size": 13.7}, "B2GP-PLYP-D3(BJ) against ωB97M-V": {"on_each_member's_sign": {"agree": 4, "disagree": 0}, "on_each_pair's_order": {"agree": 6, "disagree": 0}, "mean_difference": -0.0225, "mean_absolute_difference_as_percent_of_the_mean_size": 3.0, "mean_absolute_difference_in_changes_between_members_as_percent_of_their_mean_size": 11.8}, "CCSD(T) against ωB97M-V": {"on_each_member's_sign": {"agree": 4, "disagree": 0}, "on_each_pair's_order": {"agree": 6, "disagree": 0}, "mean_difference": 0.02, "mean_absolute_difference_as_percent_of_the_mean_size": 1.3, "mean_absolute_difference_in_changes_between_members_as_percent_of_their_mean_size": 6.6}}}, {"quantity": "the threshold at 0 K of dissociative ionisation, in eV", "methods_and_checks": ["A threshold is the least energy that an electron has to bring for the parts at rest, with no barrier or resonance calculated, and a negative one means that the step gives out energy. Single points in PySCF, in a triple-zeta basis with diffuse functions (quadruple zeta for CCSD(T)), on ωB97X-D3(BJ) structures, with a shared spin–orbit shift and, unless the value is vertical, zero-point energy. A member may never have been made. Each ion has the lowest form that any start reached. Other isomers weren't searched for, and may lie lower. The check that follows covers only the members that are marked as within it. On 16 measured thresholds of dissociative ionisation (of halomethanes, three hydrides and three carbonyls), ωB97M-V is off by a mean of 0.25 eV (2.1%), which passes the limit of 3% that was set beforehand, as do its trends."], "members": [{"member": "e⁻ + MgCp(iPr) → Mg(iPr)⁺ + Cp + 2 e⁻ (X = Cp)", "ωB97M-V": 9.86, "PBE0-D3(BJ)": 9.79, "r²SCAN-D4": 9.8, "B2GP-PLYP-D3(BJ)": 9.83, "CCSD(T)": 9.94}, {"member": "e⁻ + MgH(iPr) → Mg(iPr)⁺ + H + 2 e⁻ (X = H)", "ωB97M-V": 9.22, "PBE0-D3(BJ)": 9.04, "r²SCAN-D4": 9.13, "B2GP-PLYP-D3(BJ)": 9.03, "CCSD(T)": 9.17}, {"member": "e⁻ + Mg(iPr)2 → Mg(iPr)⁺ + iPr + 2 e⁻ (X = iPr, isopropyl)", "ωB97M-V": 8.37, "PBE0-D3(BJ)": 8.22, "r²SCAN-D4": 8.11, "B2GP-PLYP-D3(BJ)": 8.25, "CCSD(T)": 8.41}, {"member": "e⁻ + Mg(iPr)Cl → Mg(iPr)⁺ + Cl + 2 e⁻ (X = Cl)", "ωB97M-V": 11.15, "PBE0-D3(BJ)": 11.05, "r²SCAN-D4": 11.15, "B2GP-PLYP-D3(BJ)": 11.03, "CCSD(T)": 11.12}], "agreement": {"margin": 0.05, "all methods": {"on_each_member's_sign": {"agree": 4, "disagree": 0}, "on_each_pair's_order": {"agree": 6, "disagree": 0}}, "PBE0-D3(BJ) against ωB97M-V": {"on_each_member's_sign": {"agree": 4, "disagree": 0}, "on_each_pair's_order": {"agree": 6, "disagree": 0}, "mean_difference": -0.125, "mean_absolute_difference_as_percent_of_the_mean_size": 1.3, "mean_absolute_difference_in_changes_between_members_as_percent_of_their_mean_size": 4.2}, "r²SCAN-D4 against ωB97M-V": {"on_each_member's_sign": {"agree": 4, "disagree": 0}, "on_each_pair's_order": {"agree": 6, "disagree": 0}, "mean_difference": -0.102, "mean_absolute_difference_as_percent_of_the_mean_size": 1.1, "mean_absolute_difference_in_changes_between_members_as_percent_of_their_mean_size": 9.0}, "B2GP-PLYP-D3(BJ) against ωB97M-V": {"on_each_member's_sign": {"agree": 4, "disagree": 0}, "on_each_pair's_order": {"agree": 6, "disagree": 0}, "mean_difference": -0.115, "mean_absolute_difference_as_percent_of_the_mean_size": 1.2, "mean_absolute_difference_in_changes_between_members_as_percent_of_their_mean_size": 5.3}, "CCSD(T) against ωB97M-V": {"on_each_member's_sign": {"agree": 4, "disagree": 0}, "on_each_pair's_order": {"agree": 6, "disagree": 0}, "mean_difference": 0.01, "mean_absolute_difference_as_percent_of_the_mean_size": 0.5, "mean_absolute_difference_in_changes_between_members_as_percent_of_their_mean_size": 5.1}}}, {"quantity": "the threshold at 0 K of dissociative attachment, with the electron on what remains, in eV", "methods_and_checks": ["A threshold is the least energy that an electron has to bring for the parts at rest, with no barrier or resonance calculated, and a negative one means that the step gives out energy. Single points in PySCF, in a triple-zeta basis with diffuse functions (quadruple zeta for CCSD(T)), on ωB97X-D3(BJ) structures, with a shared spin–orbit shift and, unless the value is vertical, zero-point energy. A member may never have been made. Each ion has the lowest form that any start reached. Other isomers weren't searched for, and may lie lower. Thresholds of attachment aren't checked against measurements."], "members": [{"member": "e⁻ + MgCp(iPr) → Mg(iPr)⁻ + Cp (X = Cp)", "ωB97M-V": 2.69, "PBE0-D3(BJ)": 2.58, "r²SCAN-D4": 2.61, "B2GP-PLYP-D3(BJ)": 2.76, "CCSD(T)": 2.7}, {"member": "e⁻ + MgH(iPr) → Mg(iPr)⁻ + H (X = H)", "ωB97M-V": 2.05, "PBE0-D3(BJ)": 1.84, "r²SCAN-D4": 1.95, "B2GP-PLYP-D3(BJ)": 1.95, "CCSD(T)": 1.93}, {"member": "e⁻ + Mg(iPr)2 → Mg(iPr)⁻ + iPr (X = iPr, isopropyl)", "ωB97M-V": 1.2, "PBE0-D3(BJ)": 1.01, "r²SCAN-D4": 0.93, "B2GP-PLYP-D3(BJ)": 1.18, "CCSD(T)": 1.17}, {"member": "e⁻ + Mg(iPr)Cl → Mg(iPr)⁻ + Cl (X = Cl)", "ωB97M-V": 3.98, "PBE0-D3(BJ)": 3.85, "r²SCAN-D4": 3.96, "B2GP-PLYP-D3(BJ)": 3.95, "CCSD(T)": 3.88}], "agreement": {"margin": 0.05, "all methods": {"on_each_member's_sign": {"agree": 4, "disagree": 0}, "on_each_pair's_order": {"agree": 6, "disagree": 0}}, "PBE0-D3(BJ) against ωB97M-V": {"on_each_member's_sign": {"agree": 4, "disagree": 0}, "on_each_pair's_order": {"agree": 6, "disagree": 0}, "mean_difference": -0.16, "mean_absolute_difference_as_percent_of_the_mean_size": 6.5, "mean_absolute_difference_in_changes_between_members_as_percent_of_their_mean_size": 4.0}, "r²SCAN-D4 against ωB97M-V": {"on_each_member's_sign": {"agree": 4, "disagree": 0}, "on_each_pair's_order": {"agree": 6, "disagree": 0}, "mean_difference": -0.117, "mean_absolute_difference_as_percent_of_the_mean_size": 4.7, "mean_absolute_difference_in_changes_between_members_as_percent_of_their_mean_size": 8.6}, "B2GP-PLYP-D3(BJ) against ωB97M-V": {"on_each_member's_sign": {"agree": 4, "disagree": 0}, "on_each_pair's_order": {"agree": 6, "disagree": 0}, "mean_difference": -0.02, "mean_absolute_difference_as_percent_of_the_mean_size": 2.2, "mean_absolute_difference_in_changes_between_members_as_percent_of_their_mean_size": 5.8}, "CCSD(T) against ωB97M-V": {"on_each_member's_sign": {"agree": 4, "disagree": 0}, "on_each_pair's_order": {"agree": 6, "disagree": 0}, "mean_difference": -0.06, "mean_absolute_difference_as_percent_of_the_mean_size": 2.6, "mean_absolute_difference_in_changes_between_members_as_percent_of_their_mean_size": 5.1}}}]}